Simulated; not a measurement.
{"formula": "RaCo2(PO4)2·H2O", "space_group": "C2", "property": "relaxed structure and formation energy", "method": {"name": "r²SCAN+U (U = 2.3 eV on Co)", "program": "dft", "known_error": "On oxides and halides with a U in our tests, it missed measured formation enthalpies by 0.03 eV per atom and volumes by 1% on average."}, "notes": ["DFT took every step of the relaxation. No distortion of lower symmetry was looked for, except any that an order of spins or orbitals brings, so the crystal may be unstable against one.", "The values with spin–orbit coupling rest on a further run, with no atom moved and the spins started along c. All the others leave it out.", "The hull is built from a list of measured and predicted phases of these elements, in the same method. Most of those were relaxed by a learned potential and then loosely by DFT, which in a few left the potential's cell as it was.", "The energies of the metals with a U, and of O₂, F₂ and Cl₂, each have a shift that is fitted to measured formation enthalpies.", "A label such as O1 counts that element's sites, in the structure's order.", "The formation energy is relative to bcc Ra, Co's fitted energy, H₂ molecules, black P (measured enthalpies usually start from red P or else from white P, which lies higher) and O₂'s fitted energy.", "Our list of phases has no other structure of this formula, so none was compared.", "Nearly all the compounds of Ra from which the hull is built are copies of like elements' compounds, so a missing competing phase is likelier than usual.", "Radium has no stable isotope, so this crystal is radioactive.", "Its gap is called direct or indirect in the zone of the magnetic cell, which is twice as large as the crystal's primitive cell and folds its bands.", "In our tests on oxides, the gap in r²SCAN with a U missed measured ones by 0.5 eV on average, and was about as often too wide as too narrow.", "r²SCAN+U can choose the wrong magnetic order, or give one to a crystal that really has none."], "caution": "Some of these results are doubtful; see the notes after them.", "values": {"formation_energy_eV_per_atom": -2.187, "energy_above_hull_meV_per_atom": 9, "band_gap_eV": 3.82, "gap_is_direct": true, "least_direct_gap_eV": 3.82, "density_g_per_cm3": 4.73, "volume_Å3_per_atom": 12.11, "magnetic_order": "antiferromagnetic", "kind_of_order_is_decided_in_this_method": true, "net_moment_μB_per_formula_unit": 0.0, "formation_energy_with_spin_orbit_eV_per_atom": -2.186, "band_gap_with_spin_orbit_eV": 3.81, "dimensions_of_bonding": 3, "is_polar": true, "nearest_neighbours_Å": {"H–O": 0.97, "P–O": 1.53, "Co–O": 2.02, "Ra–O": 2.83}, "neighbours": {"Ra": "10 O at 2.83 to 3.27 Å", "Co": "6 O at 2.02 to 2.37 Å", "H": "1 O at 0.97 Å, facing 1 O at 2.04 Å (O–H···O 123°)", "P": "4 O (2 at 1.53, 1 at 1.55 and 1 at 1.56 Å)", "O1": "2 H at 0.97 Å (108° apart) and 2 Co at 2.37 Å (Co–O–Co 112°)", "O2": "1 P at 1.55 Å, 1 Co at 2.02 Å (P–O–Co 122°) and 2 Ra at 2.87 and 3.27 Å", "O3": "1 P at 1.53 Å, 1 Co at 2.04 Å (P–O–Co 136°) and 1 Ra at 2.91 Å", "O4": "1 P at 1.56 Å and 2 Co at 2.04 and 2.16 Å", "O5": "1 P at 1.53 Å, 1 Co at 2.24 Å (P–O–Co 93°) and 2 Ra at 2.83 and 3.12 Å"}, "shortest_distances_of_other_pairs_Å": {"Ra–P": 3.58, "Co–Co": 3.82}, "lowest_mixture_of_other_formulas": [{"formula": "RaCo2(PO4)2", "space_group": "R-3", "share_of_atoms": 0.812, "formation_energy_eV_per_atom": -2.451, "structure_is_by_analogy": true}, {"formula": "H2O", "space_group": "Cmc2_1", "share_of_atoms": 0.188, "formation_energy_eV_per_atom": -1.094, "structure_is_from": "the Materials Project"}], "energy_above_that_mixture_meV_per_atom": 9}, "structure": {"cell": {"a": 9.303, "b": 4.92, "c": 8.474, "beta": 91.71}, "sites": [["Ra", "2a", 0, 0, 0], ["Co", "4c", 0.1685, 0.4391, 0.6445], ["H", "4c", 0.0587, 0.0538, 0.435], ["P", "4c", 0.1538, 0.507, 0.2659], ["O", "2b", 0, 0.1696, 0.5], ["O", "4c", 0.0061, 0.5503, 0.7843], ["O", "4c", 0.1827, 0.2009, 0.2598], ["O", "4c", 0.1824, 0.6331, 0.433], ["O", "4c", 0.2486, 0.1698, 0.8419]], "relaxed_in": "r²SCAN+U (U = 2.3 eV on Co)", "before_relaxation": {"source": "a guess, made by putting other elements into another crystal's structure, with its cell estimated from like compounds, by learned potentials and a fit to DFT's volumes", "space_group": "C2", "cell": {"a": 9.104, "b": 4.883, "c": 8.351, "beta": 90.22}, "sites": [["Ra", "2a", 0, 0, 0], ["Co", "4c", 0.1686, 0.4523, 0.6446], ["H", "4c", 0.0589, 0.075, 0.4311], ["P", "4c", 0.1556, 0.5133, 0.2602], ["O", "2b", 0, 0.1888, 0.5], ["O", "4c", 0.0061, 0.5665, 0.7873], ["O", "4c", 0.1787, 0.2034, 0.2541], ["O", "4c", 0.1886, 0.6384, 0.4297], ["O", "4c", 0.2439, 0.1703, 0.8499]]}}, "notes_on_the_results": {"notes": ["Through its 10 O, Ra shares edges with 2 Ra, 4 Co and 4 P, and corners with 4 Ra, 2 Co and 2 P. Through its 6 O, Co shares edges with 2 Ra and 1 P, and corners with 1 Ra, 3 Co (Co–O–Co 112 to 131°) and 3 P. Through its 4 O, P shares edges with 2 Ra and 1 Co, and corners with 1 Ra and 3 Co.", "The relaxed crystal is itself among the listed phases, one built by analogy with a form of BaCo₂H₂P₂O₉.", "Occupations of the d shells' natural orbitals, out of 1 for each spin, with U = 2.3 eV on Co: Co, majority 1.00 × 4, 0.99 and minority 1.00, 0.99, 0.11, 0.09, 0.05.", "The electrons with a U may settle in several states, and this is the lowest that a search found in this cell."]}, "run_times": {"relaxation_and_ground_state": ["r²SCAN+U single point, 15 runs: from 24 s (16 atoms, 36 k-points, light settings) to 1.9 min (16 atoms, 48 k-points, spin-polarised) on 4 vCPUs, summing to 16 min.", "r²SCAN+U single point, 5 runs (spin-polarised): from 20 s (32 atoms, 16 k-points, light settings) to 97 s (16 atoms, 243 k-points) on 16 vCPUs, summing to 4.7 min.", "r²SCAN+U search for the lowest filling of the orbitals, 2 runs (spin-polarised, light settings): 49 s (32 atoms, 9 k-points) and 58 s (16 atoms, 18 k-points) on 4 vCPUs.", "r²SCAN+U relaxation (16 atoms, 48 k-points, spin-polarised, 12 steps): 3.8 min on 16 vCPUs (Intel Xeon).", "r²SCAN+U single point with band energies, 3 runs (32 atoms, spin-polarised): from 68 s (16 k-points, bands at 12 k-points) to 1.9 min (120 k-points, bands at 15 k-points) on 16 vCPUs, summing to 4.7 min.", "r²SCAN+U+SOC single point with band energies (32 atoms, 16 k-points, bands at 12 k-points): 3.9 min on 16 vCPUs (Intel Xeon).", "Together these used 5.7 vCPU-hours."]}}